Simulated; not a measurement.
{"formula": "ScTi2Fe9", "space_group": "R-3m", "property": "relaxed structure and formation energy", "method": {"name": "r²SCAN", "program": "dft", "known_error": "On magnetic metals in our tests, it missed measured formation enthalpies by 0.08 eV per atom and volumes by 2% on average. Its competing phases and elements may have used any of our builds. Put on one zero, their energies agreed within 0.13 meV per atom in nine of ten, but about one magnetic run in fifty ended in another state."}, "notes": ["A learned potential took the relaxation's first steps, and DFT finished it. No distortion of lower symmetry was looked for, except any that an order of spins or orbitals brings, so the crystal may be unstable against one.", "The hull is built from a list of measured and predicted phases of these elements, in the same method. Most of those were relaxed by a learned potential and then loosely by DFT, which in a few left the potential's cell as it was.", "In our tests the cohesive energies of 22 transition metals missed by 0.4 eV per atom on average, and a compound carries its elements' errors in proportion.", "The states at the Fermi level are averaged over about 0.1 eV.", "A label such as Fe1 counts that element's sites, in the structure's order.", "The formation energy is relative to hcp Sc (ferromagnetic in r²SCAN, unlike the real metal; the moments lower that metal by about 40 meV per Sc atom), ω-Ti (lower in r²SCAN than its usual form) and ferromagnetic bcc Fe.", "Our list of phases has no other structure of this formula, so none was compared.", "r²SCAN puts the magnetic metals Cr, Fe and Co too low in energy beside many of their compounds, so one that has been made can seem unstable, most of all where that element is among its competing phases. In our tests, the formation energies of CoSb, Co₂P, Zr₂Co, HfCo₂, FeGe, FeSi and Cr₃Si lay about 0.1 to 0.2 eV per atom above measured ones, but those of Pt's alloys with Cr or Fe (CrPt₃, FePt, FePt₃ and Fe₃Pt) lay about as far below.", "r²SCAN can give a metal moments that are too large, or that the real one lacks, and can choose the wrong order."], "values": {"formation_energy_eV_per_atom": -0.127, "energy_above_hull_meV_per_atom": 34, "cohesive_energy_eV_per_atom": 4.74, "band_gap_eV": 0.0, "states_at_fermi_level_per_eV_per_atom": 0.4, "unenhanced_sommerfeld_coefficient_mJ_per_K2_per_mol_of_atoms": 0.94, "density_g_per_cm3": 6.6, "volume_Å3_per_atom": 13.49, "magnetic_order": "ferrimagnetic", "kind_of_order_is_decided_in_this_method": true, "net_moment_μB_per_formula_unit": 17.5, "dimensions_of_bonding": 3, "is_polar": false, "nearest_neighbours_Å": {"Fe–Fe": 2.39, "Ti–Fe": 2.8, "Sc–Fe": 2.81}, "neighbours": {"Sc": "18 Fe (6 at 2.81 and 12 at 3.16 Å) and 2 Ti at 3.41 Å", "Ti": "12 Fe (6 at 2.80, 3 at 2.83 and 3 at 2.86 Å), 3 Ti at 3.01 Å and 1 Sc at 3.41 Å", "Fe1": "6 Fe at 2.39 Å and 6 Ti at 2.86 Å [icosahedron]", "Fe2": "9 Fe (3 at 2.44, 3 at 2.47 and 3 at 2.81 Å) and 3 Sc at 2.81 Å", "Fe3": "7 Fe at 2.39 to 2.47 Å, 3 Ti (2 at 2.80 and 1 at 2.83 Å) and 2 Sc at 3.16 Å [icosahedron]"}, "lowest_mixture_of_other_formulas": [{"formula": "ScTiFe4", "space_group": "F-43m", "share_of_atoms": 0.5, "formation_energy_eV_per_atom": -0.215, "structure_is_by_analogy": true}, {"formula": "TiFe2", "space_group": "Fd-3m", "share_of_atoms": 0.25, "formation_energy_eV_per_atom": -0.218, "structure_is_by_analogy": true}, {"formula": "Fe", "share_of_atoms": 0.25}], "energy_above_that_mixture_meV_per_atom": 34}, "structure": {"cell": {"a": 4.868, "c": 23.662}, "sites": [["Sc", "3a", 0, 0, 0], ["Ti", "6c", 0, 0, 0.1439], ["Fe", "3b", 0, 0, 0.5], ["Fe", "6c", 0, 0, 0.3331], ["Fe", "18h", 0.1653, 0.8347, 0.2482]], "relaxed_in": "r²SCAN", "before_relaxation": {"source": "a calculated one from the Alexandria database", "space_group": "R-3m", "cell": {"a": 4.803, "c": 23.459}, "sites": [["Sc", "3a", 0, 0, 0], ["Ti", "6c", 0, 0, 0.144], ["Fe", "3b", 0, 0, 0.5], ["Fe", "6c", 0, 0, 0.3334], ["Fe", "18h", 0.1645, 0.8355, 0.2475]]}}, "notes_on_the_results": {"notes": ["The TiFe₂ in the mixture lies 7 meV per atom below a measured form, which is in space group P6_3/mmc (COD 1539904).", "The relaxed crystal is itself among the listed phases, one from Alexandria."]}, "run_times": {"relaxation_and_ground_state": ["The learned potential PET-OMat, first guess at the structure, which DFT may not use (12 atoms): 11 s on 4 vCPUs (AMD EPYC).", "r²SCAN single point, 2 runs (12 atoms, spin-polarised): 22 s (64 k-points) and 41 s (256 k-points, light settings) on 4 vCPUs (AMD EPYC).", "r²SCAN relaxation, 2 runs (12 atoms, 256 k-points, spin-polarised, 6 steps): 14 to 18 s each on 16 vCPUs (AMD EPYC).", "r²SCAN single point, 17 runs (12 atoms, 256 k-points, light settings): from 13 s to 82 s (spin-polarised) on 4 vCPUs (AMD EPYC), summing to 10 min.", "r²SCAN single point, 65 runs (spin-polarised): from 11 s (24 atoms, 128 k-points, light settings) to 3.6 min (12 atoms, 256 k-points, light settings) on 16 vCPUs, summing to 52 min.", "r²SCAN single point with band energies (12 atoms, 500 k-points, bands at 154 k-points, spin-polarised): 25 s on 16 vCPUs (AMD EPYC).", "Together these used 15 vCPU-hours."]}}